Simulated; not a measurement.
{"material": "amorphous Si₇₆B₂₄ oxynitride with 40% N", "nominal_atomic_percent": {"B": 9.35, "N": 24.42, "O": 36.62, "Si": 29.61}, "how_its_cells_were_made": "The learned potential PET-MAD-S 1.6 cooled 6 melts of about 100 atoms (starting temperature 4000 to 4500 K) at 110 to 120 K/ps, with its pressure corrected to DFT's, to 45% of their starting temperature, and then to 300 K in a few ps. VASP, in r²SCAN+rVV10 without spin, then relaxed each glass's atoms and volume at 0 K. Springs kept the hot anions from pairing. So fast a quench leaves more disorder than a real glass has, and the composition may really crystallise or unmix.", "caution": "Some of these results are doubtful; see the notes after them.", "cell": "Number 2 of 6. One cell's values scatter about the glass's.", "atoms_in_the_cell": {"B": 9, "N": 25, "O": 36, "Si": 30}, "structure": {"method": "A learned potential's quench, last relaxed in r²SCAN+rVV10 by our DFT code.", "cubic_cell_side_angstrom": 10.838, "positions_angstrom": {"B": [[4.89, 7.46, 6.81], [2.65, 6.18, 10.59], [0.65, 1.11, 2.68], [8.03, 2.42, 1.9], [4.5, 0.12, 1.04], [8.34, 8.84, 0.39], [6.71, 7.27, 10.24], [4.47, 1.94, 5.28], [2.23, 4.06, 8.14]], "N": [[8.12, 0.2, 9.61], [2.74, 10.07, 3.67], [8.14, 10.44, 6.87], [1.73, 6.46, 2.52], [10.37, 1.3, 7.03], [3.24, 3.77, 1.87], [8.07, 7.49, 10.71], [4.04, 8.41, 6.63], [1.66, 0.93, 1.72], [8.81, 3.09, 2.85], [8.27, 8.14, 5.11], [9.95, 5.2, 9.7], [9.64, 9.47, 0.28], [3.37, 2.26, 4.26], [4.53, 1.01, 2.24], [9.83, 5.9, 3.64], [1.8, 4.66, 4.15], [0.53, 2.11, 3.73], [2.04, 4.89, 10.51], [7.42, 1.6, 1.14], [5.4, 0.04, 10.74], [6.39, 5.96, 9.63], [10.2, 0.44, 2.51], [1.0, 9.08, 1.74], [1.05, 3.45, 8.59]], "O": [[1.35, 2.98, 6.12], [10.5, 6.87, 0.88], [0.64, 7.16, 5.13], [1.61, 7.98, 7.58], [5.68, 8.15, 10.4], [6.15, 1.26, 8.07], [5.95, 5.28, 1.28], [5.61, 3.38, 3.11], [0.1, 0.84, 10.25], [8.66, 5.15, 1.23], [3.54, 9.38, 9.06], [0.17, 5.82, 7.3], [10.53, 9.99, 8.52], [1.97, 10.46, 7.18], [9.68, 3.77, 7.26], [8.21, 5.86, 7.66], [4.64, 3.78, 10.37], [9.47, 8.53, 2.75], [10.5, 9.83, 5.87], [7.74, 2.32, 6.46], [2.58, 2.17, 10.49], [6.35, 4.0, 7.89], [1.98, 7.35, 10.72], [9.78, 7.95, 7.23], [5.04, 2.77, 6.14], [6.1, 9.58, 8.44], [4.88, 0.65, 5.04], [3.99, 6.24, 10.81], [0.29, 3.11, 0.42], [7.38, 9.62, 0.97], [3.53, 9.98, 1.0], [5.77, 6.5, 6.98], [8.87, 1.04, 4.7], [7.25, 5.35, 3.46], [4.38, 5.68, 3.36], [3.26, 4.62, 7.79]], "Si": [[9.69, 1.73, 3.55], [4.24, 2.62, 2.68], [0.74, 6.02, 3.93], [8.79, 1.09, 6.3], [1.12, 7.47, 1.25], [0.34, 10.6, 7.16], [2.28, 10.14, 2.07], [7.1, 0.25, 0.23], [0.17, 2.84, 7.24], [9.8, 10.58, 9.84], [0.39, 7.33, 6.78], [5.26, 5.25, 10.67], [9.25, 6.2, 0.13], [9.66, 5.23, 7.98], [5.05, 9.49, 9.7], [9.04, 9.06, 6.25], [5.78, 4.99, 2.85], [1.14, 1.69, 0.29], [3.85, 0.38, 3.77], [2.85, 9.07, 7.59], [2.87, 5.2, 2.87], [6.31, 2.58, 7.16], [1.74, 3.0, 4.56], [0.51, 4.23, 10.07], [8.7, 4.85, 2.82], [9.19, 7.53, 3.96], [6.66, 5.57, 8.01], [10.25, 9.69, 1.86], [3.13, 3.62, 0.14], [7.14, 10.78, 8.21]]}}, "density": {"method": "The volume that VASP's r²SCAN+rVV10 gave after the learned potential's quench.", "known_error": "It was 4% from the measured density (root mean square) in 45 oxide glasses and dense films.", "g_per_cm3": 2.43}, "thermal_conductivity": {"method": "Calculated by the harmonic theory of Allen and Feldman, in r²SCAN+rVV10 without spin, by our plane-wave PAW DFT code. That relaxed the cell's atoms again at its volume, to 0.003 eV/Å, and found its force constants by perturbation theory, at 500 eV and Γ. They were interpolated to 4×4×4 wavevectors, with the long-ranged forces of the Born charges. A mode's diffusivity sums its couplings to the others by the heat flux, and we gave that sum's delta function a Gaussian's standard deviation of 1.7 meV, which is four spacings of the lower half of the modes. The modes have Bose–Einstein statistics, and the structure is frozen at every temperature. Anharmonicity, the long free paths of sound waves, any electrons' heat and a film's interfaces are left out.", "known_error": "It usually reads low, and it failed its check on films. For about 55 bulk oxide glasses at room temperature, it gave a median 0.8 of the measured value, and 0.65 to 1.1 for eight in ten. About a quarter of those were measured as diffusivities, which we multiplied by our own heat capacities. For 19 oxide and nitride films the median was 0.8 too, but that range was 0.5 to 1.6, and it predicted the changes between one laboratory's films no better than assuming none. In–Zn and In–Ga–Zn oxides read 0.45 to 0.75, and no oxide of Hf or Zr could be checked. Other temperatures are nearly unchecked, and the cold values can be much lower still, as Si₃N₄'s was at 100 K.", "at_300_k_w_per_m_k": 0.916, "along_x_y_and_z_at_300_k_w_per_m_k": [0.988, 0.964, 0.796], "by_temperature_w_per_m_k": {"100 K": 0.386, "150 K": 0.578, "200 K": 0.723, "250 K": 0.832, "300 K": 0.916, "400 K": 1.03, "500 K": 1.11, "600 K": 1.16}}, "dielectric_response": {"method": "Perturbation theory in r²SCAN+rVV10 by our DFT code, on a shifted 2×2×2 mesh, with the ions' part from the harmonic modes at Γ. One soft mode can dominate that part in a cell.", "known_error": "These weren't themselves checked against measurements. In 356 oxide cells both constants were a median 2% above those of a method in VASP, whose static constant erred by about 25% against measured oxides. That one was 1.6 to 1.8 times too high for five of nine films with much La or Zr, and only 0.4 to 0.6 of the four highest measured constants, those of Nb₂O₅, SrTa₂O₆, LaLuO₃ and a bismuth borate.", "electronic_dielectric_constant": 2.77, "static_dielectric_constant": 5.13, "mean_born_charges_e": {"B": 1.86, "N": -2.02, "O": -1.73, "Si": 3.2}}, "notes_on_the_results": {"caution": ["In this cell, as last relaxed in r²SCAN+rVV10 by our DFT code, boron has only two neighbours within 2 Å at 3 of 9 sites. The learned potential's fast quench often leaves such atoms, which a real glass needn't have. In r²SCAN+rVV10, cells with them typically have a harmonic mode at 1,800 to 2,100 cm⁻¹, which cells without them lack."]}, "run_times": ["r²SCAN+rVV10 relaxation, perturbation theory with a field and Allen–Feldman sums in our DFT code (100 atoms): 345 s on 16 vCPUs (AMD EPYC)."]}